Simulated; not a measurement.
{"material": "amorphous As₂₆Ge₂₀Se₅₄", "nominal_atomic_percent": {"As": 26.0, "Ge": 20.0, "Se": 54.0}, "how_its_cells_were_made": "A learned potential (a NEP) cooled 6 melts of about 100 atoms (starting temperature 1200 K) at 0.7 K/ps, under 0.3 GPa, and another, PET-MAD, annealed them. VASP, in r²SCAN+rVV10 without spin, then relaxed each glass's atoms and volume at 0 K. The melts were cooled under a load, which was chosen to bring six trial glasses near their measured densities. So fast a quench leaves more disorder than a real glass has, and the composition may really crystallise or unmix.", "cell": "Number 1 of 6. One cell's values scatter about the glass's.", "atoms_in_the_cell": {"As": 26, "Ge": 20, "Se": 54}, "structure": {"method": "A learned potential's quench, last relaxed in r²SCAN+rVV10 by our DFT code.", "cubic_cell_side_angstrom": 14.282, "positions_angstrom": {"As": [[12.55, 13.06, 13.18], [8.96, 10.64, 1.33], [2.42, 0.08, 2.13], [5.26, 11.88, 11.0], [8.34, 7.53, 13.61], [6.45, 8.36, 10.01], [4.1, 7.18, 12.4], [7.41, 10.7, 11.69], [12.97, 5.37, 1.8], [12.68, 1.44, 6.48], [7.25, 0.81, 8.65], [3.21, 2.96, 4.11], [7.3, 0.16, 12.16], [10.11, 11.2, 4.32], [11.7, 11.08, 10.24], [10.43, 12.26, 11.98], [1.94, 1.46, 5.62], [9.91, 12.7, 2.34], [6.43, 9.1, 13.31], [12.21, 8.76, 3.12], [10.94, 12.8, 6.09], [10.3, 7.69, 6.07], [11.62, 8.4, 8.1], [4.16, 13.25, 3.55], [12.4, 7.02, 4.89], [11.01, 5.67, 3.3]], "Ge": [[14.05, 2.45, 3.11], [14.0, 13.42, 9.62], [8.22, 5.64, 8.23], [6.4, 5.21, 2.99], [10.53, 10.51, 13.71], [7.86, 1.21, 1.5], [0.59, 10.12, 8.02], [5.67, 4.63, 5.93], [4.0, 7.89, 2.3], [12.93, 2.99, 13.66], [1.48, 4.27, 11.65], [7.44, 6.59, 11.52], [4.6, 9.44, 4.96], [7.21, 11.29, 14.07], [8.55, 12.81, 6.7], [1.47, 10.38, 2.22], [13.04, 2.61, 10.0], [3.11, 9.58, 9.67], [5.39, 0.05, 13.71], [4.57, 1.9, 10.91]], "Se": [[5.09, 12.19, 0.39], [8.2, 4.85, 1.39], [10.14, 7.72, 2.42], [1.89, 6.31, 12.81], [3.19, 3.67, 10.1], [2.52, 9.06, 7.23], [6.75, 2.48, 11.68], [11.94, 5.12, 13.92], [11.73, 1.91, 11.88], [1.09, 12.46, 7.95], [11.41, 2.51, 8.26], [5.61, 1.77, 1.08], [6.47, 4.05, 8.09], [9.0, 0.46, 13.8], [0.63, 0.26, 3.93], [12.73, 11.0, 0.21], [1.55, 3.9, 2.62], [10.42, 8.35, 12.71], [0.97, 2.65, 13.3], [4.84, 0.65, 8.9], [5.62, 5.29, 12.4], [11.66, 13.33, 9.28], [6.52, 3.19, 4.26], [3.3, 4.35, 6.08], [7.31, 7.82, 7.88], [12.67, 1.58, 1.35], [2.88, 9.07, 0.6], [0.63, 1.31, 9.38], [9.98, 10.01, 8.94], [9.13, 5.36, 10.39], [3.86, 0.04, 5.71], [3.42, 0.56, 12.51], [13.79, 7.6, 1.7], [1.63, 12.59, 0.87], [6.42, 6.67, 4.92], [4.18, 7.33, 9.89], [2.9, 11.29, 4.13], [10.88, 0.7, 5.08], [4.79, 11.09, 8.78], [5.96, 9.1, 2.77], [3.54, 10.51, 11.92], [13.89, 4.81, 10.27], [7.84, 13.68, 3.05], [7.9, 11.0, 5.29], [4.48, 5.61, 1.64], [0.69, 9.23, 10.18], [9.23, 2.99, 2.33], [7.98, 12.77, 9.0], [9.95, 5.37, 6.65], [13.14, 3.41, 5.11], [7.37, 0.55, 6.26], [0.17, 12.53, 11.77], [12.91, 9.87, 6.71], [2.77, 7.87, 4.28]]}}, "density": {"method": "The volume that VASP's r²SCAN+rVV10 gave after the learned potential's quench.", "known_error": "It was about 4% under the measured density in 32 chalcogenide glasses and films.", "g_per_cm3": 4.37}, "thermal_conductivity": {"method": "Calculated by the harmonic theory of Allen and Feldman, in r²SCAN+rVV10 without spin, by our plane-wave PAW DFT code. That relaxed the cell's atoms again at its volume, to 0.003 eV/Å, and found its force constants by perturbation theory, at 300 eV and Γ. They were interpolated to 4×4×4 wavevectors, with the long-ranged forces of the Born charges. A mode's diffusivity sums its couplings to the others by the heat flux, and we gave that sum's delta function a Gaussian's standard deviation of 0.42 meV, which is four spacings of the lower half of the modes. The modes have Bose–Einstein statistics, and the structure is frozen at every temperature. Anharmonicity, the long free paths of sound waves, any electrons' heat and a film's interfaces are left out.", "known_error": "It usually reads low, and it failed its check on changes. For about 35 chalcogenide glasses and films at room temperature, it gave a median of about 0.75 of the measured value, and 0.6 to 1.15 for eight in ten. Most bulk selenides read about 0.7, as did Ge₂Sb₂Te₅, the best-measured film, while one laboratory's films and two Te-rich glasses mostly read high. It followed the changes among bulk Ge–Ga–Se glasses, but among like tellurides it did worse than assuming none. Other temperatures are unchecked, and many such glasses soften or crystallise below 600 K.", "at_300_k_w_per_m_k": 0.146, "along_x_y_and_z_at_300_k_w_per_m_k": [0.124, 0.147, 0.168], "by_temperature_w_per_m_k": {"100 K": 0.13, "150 K": 0.139, "200 K": 0.143, "250 K": 0.145, "300 K": 0.146, "400 K": 0.148, "500 K": 0.148, "600 K": 0.149}}, "dielectric_response": {"method": "Perturbation theory in r²SCAN+rVV10 by our DFT code, on one shifted k-point, with the ions' part from the harmonic modes at Γ. One soft mode can dominate that part in a cell.", "known_error": "These weren't checked against measurements, and defect levels in a quenched cell's gap can inflate them. In 99 chalcogenide cells the electronic constant was a median 6% above that of a method in VASP, and the static one 9%.", "electronic_dielectric_constant": 7.74, "static_dielectric_constant": 10.3, "mean_born_charges_e": {"As": 0.78, "Ge": 2.34, "Se": -1.24}}, "run_times": ["r²SCAN+rVV10 relaxation, perturbation theory with a field and Allen–Feldman sums in our DFT code (100 atoms): 1,156 s on 16 vCPUs (AMD EPYC)."]}